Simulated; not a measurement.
{"formula": "SrEuZn2O2S2", "space_group": "P3m1", "property": "magnetic moments under pressure", "method": {"name": "r²SCAN, from cells of slightly less and more volume with the shape and atoms relaxed, at 0 K", "program": "dft", "known_error": "In our tests of r²SCAN on three strongly magnetic metals, the net moment's fall with pressure was within 12% of the measured one in two of them, but three times too small in YFe₂, and in 29 crystals whose d ln m/d ln V was 1 or more, another meta-GGA found no magnetic order in half, and typically differed by a factor of two in the rest."}, "notes": ["The remaining notes are on the crystal's structure and ground state.", "r²SCAN can make the volume of a compound of divalent Eu 5% too small.", "Going by its formulas, the lowest mixture of competing phases holds more trivalent Eu than the crystal does. r²SCAN binds that ion too weakly, and so puts the crystal too low against that mixture, by up to about 50 meV per atom.", "r²SCAN can choose the wrong magnetic order in a metal."], "caution": "The crystal's structure or ground state is in some doubt; see the notes after the results.", "structure": {"cell": {"a": 3.897, "c": 11.497}, "sites": [["Sr", "1a", 0, 0, 0], ["Eu", "1b", "1/3", "2/3", 0.5033], ["Zn", "1c", "2/3", "1/3", 0.2719], ["Zn", "1c", "2/3", "1/3", 0.7677], ["O", "1c", "2/3", "1/3", 0.4371], ["O", "1c", "2/3", "1/3", 0.9321], ["S", "1a", 0, 0, 0.6944], ["S", "1b", "1/3", "2/3", 0.1998]], "relaxed_in": "r²SCAN", "starting_structure": "a calculated one from the Open Quantum Materials Database"}, "values": {"log_moment_slope_with_log_volume": -0.03, "hydrostatic_bulk_modulus_GPa": 69.4}, "ground_state": {"method": "r²SCAN", "program": "dft", "energy_above_hull_meV_per_atom": 11, "magnetic_order": "ferromagnetic", "kind_of_order_is_decided_in_this_method": false}, "notes_on_the_results": {"notes": ["With 2% less and more volume (steps of 0.02 in ln V), and the shape and atoms relaxed, in the same magnetic order, the pressure changes by +1.45 and −1.33 GPa, which is a bulk modulus of 69.4 GPa. Each 1% of volume changes a by 0.27% and c by 0.46%.", "The integral of the spin density's size, which is 0.89 μB per atom, changes by +0.06% when squeezed and by −0.06% when stretched, so d ln m/d ln V is −0.03. The net moment changes by +0.005 and −0.005 μB per formula unit.", "The remaining notes are on the crystal's structure and ground state.", "The magnetic order is undecided, since the lowest states are too close to rank with confidence.", "r²SCAN puts europium's filled 4f states too high, which often closes a gap, and then makes its magnetic order unreliable. In that functional the crystal's electrons nearly fill whole bands, so the real one may well be a semiconductor."]}, "run_times": {"this_property": ["r²SCAN relaxation in a fixed cell, 5 runs (8 atoms, 845 k-points, spin-polarised): from 33 s (2 steps) to 66 s (5 steps) on 16 vCPUs (Intel Xeon), summing to 4.0 min."]}}